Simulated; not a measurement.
{"formula": "Ca2MnWO6", "space_group": "P2_1/c", "property": "electronic permittivity and Born charges", "method": {"name": "HSE06 perturbation theory, with the ions held, on the structure from r²SCAN+U (U = 1.7 eV on Mn and 3 eV on W), in its magnetic order", "program": "dft", "known_error": "In our tests of HSE06 on 15 magnetic insulators, beside four in which it gave no value or didn't finish, the electronic permittivity was typically 6% from the measured one, and no crystal's mean error was much over 10%, except in two compounds of Eu, whose values were 20 and 51% too high."}, "notes": ["The indices and the reflectance, at normal incidence, hold well below the gap and above the vibrations, and the polarisability is by Clausius and Mossotti's relation. A single permittivity is a mean over directions, and the single index and the reflectance follow from the mean electronic permittivity. The principal indices are listed lowest first, and the birefringence is their spread.", "Tensors have x along a and y in the plane of a and b, and a Born tensor is that of the atom at its site's listed position, with a row for each direction of the field. An element's sites are numbered in the structure's order.", "The structure's stability wasn't tested in HSE06.", "The values leave out spin–orbit coupling.", "The remaining notes are on the crystal's structure and ground state.", "In our tests on oxides of divalent Mn or Ni, the gap in r²SCAN with a U was mostly too narrow, by up to 1.8 eV.", "r²SCAN+U can choose the wrong magnetic order, or give one to a crystal that really has none."], "caution": "Some of these results are doubtful; see the notes after them.", "values": {"electronic_permittivity": 4.39, "refractive_index": 2.09, "principal_refractive_indices": [2.077, 2.101, 2.107], "birefringence": 0.03, "reflectance_below_the_gap": 0.125, "electronic_polarisability_Å3_per_formula_unit": 15.2, "electronic_permittivity_tensor": [[4.36, 0, 0.05], [0, 4.44, 0], [0.05, 0, 4.36]], "born_charges_e": [{"site": "Ca", "mean": 2.45, "tensor": [[2.5, 0.11, 0.13], [0.19, 2.46, 0.09], [-0.07, 0.23, 2.4]]}, {"site": "Mn", "mean": 2.84, "tensor": [[2.76, 0.3, -0.41], [-0.28, 2.94, 0.04], [0.42, 0.17, 2.82]]}, {"site": "W", "mean": 7.59, "tensor": [[7.59, 0.3, 0.27], [0.04, 7.64, -0.13], [-0.04, -0.07, 7.55]]}, {"site": "O1", "mean": -2.53, "tensor": [[-3.25, 1.11, -0.3], [1.1, -2.59, 0.22], [-0.33, 0.16, -1.76]]}, {"site": "O2", "mean": -2.58, "tensor": [[-2.47, -1.14, -0.32], [-1.15, -3.46, -0.5], [-0.33, -0.5, -1.81]]}, {"site": "O3", "mean": -2.56, "tensor": [[-1.95, -0.01, 0.56], [0.12, -1.7, 0.28], [0.53, 0.28, -4.02]]}]}, "structure": {"cell": {"a": 5.446, "b": 5.668, "c": 9.487, "beta": 124.69}, "sites": [["Ca", "4e", 0.2319, 0.0572, 0.7468], ["Mn", "2a", 0, 0, 0], ["W", "2d", 0.5, 0, 0.5], ["O", "4e", 0.1656, 0.1862, 0.4521], ["O", "4e", 0.2611, 0.7186, 0.4415], ["O", "4e", 0.3673, 0.0386, 0.2651]], "relaxed_in": "r²SCAN+U (U = 1.7 eV on Mn and 3 eV on W)", "starting_structure": "a calculated one from the Materials Project"}, "ground_state": {"method": "r²SCAN+U", "program": "dft", "energy_above_hull_meV_per_atom": 0, "magnetic_order": "antiferromagnetic"}, "notes_on_the_results": {"notes": ["The field's k-mesh was a little too coarse. So HSE06's response is corrected by half of the change that PBEsol+U shows from that mesh to a converged one, since HSE06's electronic permittivity changed by about that share in our tests. Uncorrected, the mean electronic permittivity is 4.37.", "The remaining notes are on the crystal's structure and ground state.", "Learned potentials relaxed some other structures of this formula and put them higher, and DFT didn't calculate them, so one may still be lower."]}, "run_times": {"this_property": ["HSE06 single point (40 atoms, 12 k-points, spin-polarised): 73 s on 16 vCPUs (AMD EPYC).", "HSE06 DFPT permittivity and Born charges with their ground state (40 atoms, 12 k-points, spin-polarised): 50 min on 32 vCPUs (AMD EPYC).", "PBEsol+U single point, 2 runs (40 atoms, spin-polarised): 15 s (24 k-points) and 31 s (80 k-points) on 16 vCPUs (AMD EPYC).", "PBEsol+U single point with band energies, 2 runs (40 atoms, 80 k-points, spin-polarised): 44 s (bands at 13 k-points) and 63 s (bands at 61 k-points) on 16 vCPUs (AMD EPYC).", "PBEsol+U DFPT permittivity and Born charges with their ground state, 2 runs (40 atoms, spin-polarised): 5.6 min (12 k-points) and 15 min (32 k-points, 128-point k-mesh for the field's response in a reduced basis) on 16 vCPUs (AMD EPYC).", "Together these used 33 vCPU-hours."]}}